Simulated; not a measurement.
{"formula": "MgCd2ZnO4", "space_group": "Imma", "property": "point defect", "of": {"defect": "Li on Zn's site"}, "method": {"name": "DD-RSH-CAM supercell at one k-point, with the atoms held where r²SCAN left them after a search in PBEsol, and corrected for its size", "program": "VASP 6.6.1, with our DFT code for the band gap and the permittivities, and pydefect 0.10.1 for the correction", "known_error": "Four deep acceptors' levels were 0.4 to 1.2 eV deeper than measured."}, "notes": ["Charges from +1 to −1 were calculated, in a supercell of 96 atoms whose images lie 11.0 Å apart. There, at one mean-value k-point, away from Γ, VASP relaxed nine defect structures with PBEsol, and then, with r²SCAN, the best at each charge that the defect held. A relaxation stops, often at its first step in the second functional, once it is predicted to gain under 4 meV more in the first or 8 meV in the second, and that gain is counted. One that runs out of steps may have up to 50 meV left. The size correction (after Kumagai and Oba) uses a static permittivity of 17.7 to 18.5 by axis.", "This Li has no valence electron left to give once the defect's charge is −1, so at +1 the further holes are on the host's atoms. Only the nearest neighbours are listed, so longer bonds may be left out.", "In our tests on nine oxides of Zn, Cd or main-group metals, DD-RSH-CAM's gap was always wider than the measured one, by 0.7 eV on average. So this gap may be too wide, and levels may lie nearer one edge or both than is given.", "The remaining notes are on the crystal's structure and ground state.", "The gap of an oxide of Zn, Cd, In or tetravalent Sn in r²SCAN is often half the real one."], "caution": "Some of these results are doubtful; see the notes after them.", "values": {"host_band_gap_eV": 2.9, "stable_charges": [1, -1], "further_charges_may_be_stable": true, "transition_levels": [{"charges": "+1/-1", "above_valence_band_eV": 0.73, "below_conduction_band_eV": 2.17}]}, "structure": {"cell": {"a": 6.327, "b": 6.345, "c": 8.975}, "sites": [["Mg", "4c", 0.25, 0.25, 0.25], ["Cd", "4a", 0, 0, 0], ["Cd", "4d", 0.25, 0.25, 0.75], ["Zn", "4b", 0, 0, 0.5], ["O", "8h", 0, 0.0206, 0.2577], ["O", "8i", 0.2314, 0.25, 0.4894]], "relaxed_in": "r²SCAN", "starting_structure": "a calculated one from the Alexandria database"}, "ground_state": {"method": "r²SCAN", "program": "our DFT code", "energy_above_hull_meV_per_atom": 77, "magnetic_order": "none"}, "notes_on_the_results": {"notes": ["VASP then ran DD-RSH-CAM on three of the defect's structures and on the perfect cell, with the atoms held. Those are the states that were stable in r²SCAN or might become so, and the hybrid hasn't tested any other charge. The valence-band top is the perfect cell's highest level, moved by r²SCAN's step from its k-point to the true top, and the gap of 2.9 eV is DD-RSH-CAM's by our DFT code. DD-RSH-CAM's share of exact exchange falls from 100% at short range to 21% at long range, which is the inverse of the crystal's electronic permittivity, and is half way between at 0.3 Å.", "As the Fermi level rises through the gap, the defect's charge goes from +1 to −1. (+1/−1) lies 0.73 eV above the valence-band top and 2.17 eV below the conduction-band bottom. It takes more than one electron at once (negative U), and there the charge 0 lies 0.12 eV higher.", "Counting from the valence-band top, the study from r²SCAN's energies, in HSE06's gap of 1.9 eV, has (0/−1) at 0.17 eV. That puts (0/−1) 1.75 eV below HSE06's conduction-band bottom. That study's energy at a charge of 0 isn't plain r²SCAN's, whose self-interaction tends to spread a carrier. The trapped hole's energy is taken from its orbital, as calculated in the same structure without that carrier.", "At a charge of −1, it has 6 O at 2.20 to 2.26 Å, where Zn had 6 O at 2.17 Å. At a charge of +1, it has 5 O at 1.99 to 2.15 Å, where Zn had 6 O at 2.17 Å (of which 1 O is now 2.54 Å away), and lies 0.3 Å off the site.", "At a charge of +1, DD-RSH-CAM leaves a force of 1.6 eV/Å, net of any in the perfect cell, on an atom, so that state might gain up to some tenths of an eV by relaxing.", "No starting structure put a second hole into the first one's distortion, so a state with two may lie lower than any here, which would deepen its level or add one."]}, "run_times": {"this_property": ["Our DFT code, r²SCAN DFPT permittivity and Born charges with their ground state (16 atoms, 5×5×5 k-mesh, 7×7×7 k-mesh for the density and further k-points of its own for the field's response): 1.7 min on 16 vCPUs (AMD EPYC).", "Our DFT code, RPA@r²SCAN dielectric matrix at one q-point with its ground state (16 atoms, 4 k-points, 751 empty bands, 150 eV screening cutoff): 25 s on 16 vCPUs (Intel Xeon).", "Our DFT code, DD-RSH-CAM single point (16 atoms, 75 k-points): 58 s on 16 vCPUs (Intel Xeon).", "Our DFT code, DD-RSH-CAM's screened stand-in single point with band energies, 2 runs (16 atoms, 75 k-points): 1.9 min (bands at 1 k-point) and 3.6 min (bands at 3 k-points) on 16 vCPUs (Intel Xeon).", "Our DFT code, r²SCAN single point (16 atoms, 4×4×4 k-mesh): 14 s on 4 vCPUs (Intel Xeon Platinum 8488C).", "Our DFT code, HSE06 single point with band energies, 2 runs (16 atoms, 75 k-points): 45 s (bands at 3 k-points) and 59 s (bands at 1 k-point) on 16 vCPUs (AMD EPYC).", "Our DFT code, r²SCAN single point with band energies (16 atoms, 5×5×5 k-mesh, bands at 4 k-points): 6 s on 16 vCPUs (AMD EPYC).", "Our DFT code, r²SCAN DFPT Γ-point phonons, permittivity and Born charges with their ground state (16 atoms, 5×5×5 k-mesh, 7×7×7 k-mesh for the density and further k-points of its own for the field's response): 96 s on 16 vCPUs (AMD EPYC).", "pydefect, finite-size charge corrections, 14 runs: 1 to 3 s each on 4 vCPUs, summing to 28 s.", "Its runs, timed or not, include those on the perfect crystal, and the semilocal search for the defect's structures."]}}